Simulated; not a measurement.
{"formula": "ThPtSn", "space_group": "F-43m", "property": "surface energy and band edges", "of": {"face": "(1 1 1)", "terminations": ["Sn, with Pt at 0.98 Å beneath it as cut", "Th, with Pt at 0.98 Å beneath it as cut"]}, "method": {"name": "r²SCAN on a slab, with HSE06 for the band edges that are marked so", "program": "dft", "known_error": "In our tests on ten faces, ionisation energies were on average 0.4 eV off in HSE06 and 0.8 in r²SCAN, and up to 1.1 and 1.7 too low (MgO), and seven faces' affinities 0.3 and 0.4 eV off on average, and up to 0.9 and 1.2; the surface energy is untested."}, "notes": ["The band edges are the crystal's own, and leave out the face's states in the gap, which either side may hold.", "The cut breaks 15.0 Th–Sn (3.40 Å), 5.0 Pt–Sn (2.94 Å) and 5.0 Th–Pt (2.94 Å) bonds per nm², for the two new faces together.", "The slab's two sides differ, so its energy and stress are their means, and any pair of numbers is in the order of the terminations.", "The slab is bare and stoichiometric. A learned potential (PET-OMat) chose its cut and starting positions, from which r²SCAN relaxed it, with its middle held. A reconstruction may have been missed.", "The remaining notes are on the crystal's structure and ground state.", "In an intermetallic compound, boride, carbide or silicide of a transition metal, the gap in r²SCAN can be too wide as well as too narrow.", "With spin–orbit coupling a gap in r²SCAN is usually too narrow, so it needn't be nearer the real one than the gap without."], "values": {"mean_surface_energy_J_per_m2": 1.49, "ionisation_energy_eV": [4.75, 2.58], "electron_affinity_eV": [3.88, 1.71], "ionisation_energy_hse06_eV": [4.75, 2.8], "electron_affinity_hse06_eV": [3.69, 1.74], "filled_surface_states_above_valence_top_eV": 0.18, "empty_surface_states_below_conduction_bottom_eV": 0.34, "mean_tensile_surface_stress_averaged_over_directions_N_per_m": 0.8, "outer_atoms_move_out_from_slab_middle_A": [{"Sn": -0.27}, {"Th": -0.08}]}, "structure": {"cell": {"a": 6.797}, "sites": [["Th", "4a", 0, 0, 0], ["Pt", "4c", 0.25, 0.25, 0.25], ["Sn", "4b", 0.5, 0.5, 0.5]], "relaxed_in": "r²SCAN", "starting_structure": "a calculated one from the Materials Project", "slab": {"atoms": 18, "thickness_A": 23.5, "surface_cell": {"a": 4.81, "b": 4.81, "gamma": 120.0}}}, "ground_state": {"method": "r²SCAN", "program": "dft", "energy_above_hull_meV_per_atom": 0, "magnetic_order": "none"}, "notes_on_the_results": {"notes": ["The values leave out spin–orbit coupling, which takes the crystal's gap from 0.87 to 0.74 eV, and can move both band edges."]}, "run_times": {"this_property": ["The learned potential PET-OMat, first guess at the structure, which DFT may not use (3 atoms): 12 s on 4 vCPUs (AMD EPYC).", "The learned potential PET-OMat, screening and relaxations of candidate slabs, 3 runs (at most 128 atoms): from 31 s (1 face) to 1.8 min (8 faces) on 16 vCPUs (AMD EPYC), summing to 2.9 min.", "r²SCAN single point, 14 runs: from 12 s (6 atoms, 250 k-points) to 88 s (3 atoms, 2,592 k-points) on 4 vCPUs (AMD EPYC), summing to 9.1 min.", "r²SCAN single point, 8 runs (cell with vacuum): from 25 s (18 atoms, 144 k-points) to 68 s (27 atoms, 96 k-points) on 16 vCPUs (AMD EPYC), summing to 5.3 min.", "r²SCAN relaxation in a fixed cell, 9 runs (cell with vacuum): from 15 s (18 atoms, 25 k-points, 5 steps) to 77 s (42 atoms, 16 k-points, 4 steps) on 16 vCPUs (AMD EPYC), summing to 6.0 min.", "r²SCAN relaxation in a fixed cell (12 atoms, 25 k-points, cell with vacuum, 6 steps): 38 s on 4 vCPUs (AMD EPYC).", "HSE06 single point with band energies (3 atoms, 6×6×6 k-mesh, bands at 3 k-points): 15 s on 16 vCPUs (AMD EPYC).", "r²SCAN single point with band energies (3 atoms, 6×6×6 k-mesh, bands at 1 k-point): 7 s on 4 vCPUs (AMD EPYC).", "r²SCAN single point with band energies, 3 runs (cell with vacuum): from 17 s (18 atoms, 36 k-points, bands at 12 k-points) to 81 s (27 atoms, 96 k-points, bands at 22 k-points) on 16 vCPUs (AMD EPYC), summing to 2.7 min.", "HSE06 single point, 4 runs (cell with vacuum): from 31 s (12 atoms, 16 k-points) to 79 s (30 atoms, 9 k-points) on 16 vCPUs (AMD EPYC), summing to 3.8 min.", "Together these used 6.3 vCPU-hours.", "These runs were for 4 cuts of its faces together."]}}